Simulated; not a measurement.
{"material": "amorphous SiO₂/largely crystalline HfO₂ with an oxide layer of 75% Eu and 25% Pr", "family": "dipole layers between amorphous silica and largely crystalline hafnia", "design": {"dopant": "Eu", "codopant": "Pr", "share": 25}, "added_cations_1e14_per_cm2": {"Eu": 5.44, "Pr": 1.81}, "method": "Learned potentials made this structure. NEP89 quenched the two films, and PET-MAD relaxed them, and then, with every mass set to 25 u, melted the middle of the stack at 5000 K, held it at 3200 K for 4.5 ps, cooled it to 1400 K in 9 ps and then to 100 K, and relaxed it. r²SCAN in VASP at 420 eV (PAW, Γ point, dipole correction) then relaxed it for up to 12 steps, towards 0.12 eV/Å. Atoms tagged 0 stayed where the potentials put them, and those tagged 2 moved as one body. A threshold shift is the vacuum step of a blank, which is the same stack with a layer of HfO₂, less this stack's. The learned potential is poor for open 4f shells, so it melted Y in place of Eu, and only the DFT relaxation tells the two apart. There Eu is trivalent, with its 4f electrons held in the core, so their levels are left out of the gap. The learned potential is poor for open 4f shells, so it melted La in place of Pr, and only the DFT relaxation tells the two apart. There Pr is trivalent, with its 4f electrons held in the core, so their levels are left out of the gap. Our DFT code has no PAW file of Eu, Gd or Yb with 4f in the core, so VASP calculated these cells. The undoped ones are our DFT code's.", "check_against_measurements": "This method missed its check: for six elements, differences between mean shifts were 0.32 V off, where 0.25 was allowed and predicting no change gives 0.44. That supports a large change's direction, and not its size. The other quantities are unchecked. No measured shift was compared for Eu. No measured shift was compared for Pr.", "limits": "There is no silicon channel, gate metal or fixed charge, and the layer was put at the interface by hand. The potentials have no explicit long-range electrostatics. PET-MAD's energies favour large dipoles more than r²SCAN's do, so it probably exaggerates differences between layers. The slab's free faces can set its gap. The melt's height is fixed by an assumed volume for each oxide, which the added thickness mostly repeats.", "note": "This is one small glass. Its step scatters from glass to glass by 0.6 to 1.2 V, depending on the layer, so only the mean of many is a prediction. A state's shares are of its weight inside VASP's PAW spheres, and another division would give other shares.", "caution": "Some of these results are doubtful; see the notes after them.", "zero_of_the_shifts": "The blank only adds HfO₂ to HfO₂, which should shift nothing, yet its vacuum step lies 0.26 ± 0.05 V from that of the stack with no layer, for an unknown cause. So the zero of these shifts is unsure by about that much, and those from the blank were mostly more negative than the measured ones.", "threshold_shift_of_all_cells_V": {"mean": -0.383, "standard_error": 0.066, "cells": 128, "mean_from_the_stack_with_no_layer": -0.118}, "r2SCAN": {"vacuum_step_hafnia_less_silica_eV": -1.366, "slab_gap_eV": 3.906, "highest_filled_state_shares": {"O": 0.87, "Si": 0.0, "Hf": 0.02, "Eu": 0.11, "Pr": 0.01}, "lowest_empty_state_shares": {"O": 0.15, "Si": 0.0, "Hf": 0.85, "Eu": 0.0, "Pr": 0.0}, "threshold_shift_V": -0.637, "largest_force_left_eV_per_angstrom": 0.239, "dopants": {"Eu": {"effective_coordination_number": 5.75, "oxygen_bond_angstrom": 2.347, "share_of_its_oxygens_on_Si": 0.35, "share_of_its_oxygens_on_Hf": 0.57}, "Pr": {"effective_coordination_number": 5.77, "oxygen_bond_angstrom": 2.408, "share_of_its_oxygens_on_Si": 0.18, "share_of_its_oxygens_on_Hf": 0.73}}, "Si_O_Si_bridges": 44, "oxygens_on_one_Si": 8, "O_O_bonds": 0}, "structure_from_the_learned_potentials": {"cell_angstrom": [10.5, 10.5, 30.0], "elements": "O O Si O Si Si Si O O O O Si O O O O O O O Si O Si O Si O Si Si O O Si O Si O O O O O Si O O Si O Si Si O O Si O O O O Si Si O O O Si O Si O O O O O O O O Si O Si Si O Hf O O Hf O Hf O O Hf O Hf O O O O O Hf Hf O O Hf O O O O Hf O O Hf O O O O O O O Hf Hf O O O O Hf O Hf O Hf Hf O O Hf Hf Hf O O Hf O O Hf O Hf O O O O Hf O Hf O O O O O Eu O O O O Pr O Eu Eu Pr Eu O O O O O O Eu Eu", "tags": "01110001101101101001010101101101101111000100010111111011000110001001110122111111122221211221121121211211112212212122222112221121222221112211212111111111111111111111", "positions_angstrom": [[1.367, 3.552, 9.249], [2.037, 5.073, 11.17], [6.881, 4.862, 9.771], [5.366, 3.21, 12.201], [2.68, 0.043, 7.454], [1.785, 3.06, 7.753], [7.221, 2.867, 6.138], [4.26, 9.465, 13.597], [6.034, 9.605, 11.55], [1.906, 1.447, 7.686], [8.206, 0.554, 11.376], [4.769, 6.525, 14.658], [5.672, 4.278, 8.841], [3.183, 7.019, 14.658], [8.752, 6.288, 17.712], [3.459, 10.0, 8.8], [4.008, 0.785, 11.835], [0.466, 3.497, 6.828], [2.461, 7.602, 8.78], [1.66, 2.972, 13.845], [6.526, 1.433, 5.737], [1.839, 6.003, 14.576], [8.234, 2.994, 7.49], [6.899, 0.088, 10.574], [9.153, 5.465, 6.76], [5.868, 4.762, 12.401], [8.42, 1.094, 12.914], [6.089, 9.77, 6.971], [9.56, 8.728, 12.093], [4.467, 9.713, 12.006], [8.081, 5.749, 9.078], [0.365, 8.672, 11.058], [1.674, 2.829, 12.184], [5.876, 3.805, 6.351], [2.521, 1.758, 14.555], [0.56, 7.093, 10.816], [5.969, 5.558, 10.969], [2.14, 3.516, 10.736], [10.291, 7.312, 8.073], [7.688, 7.738, 7.548], [4.943, 3.433, 7.661], [9.862, 0.52, 13.418], [8.811, 6.591, 7.881], [9.366, 3.856, 6.608], [3.839, 0.305, 6.306], [3.744, 8.642, 10.964], [5.399, 0.698, 6.703], [3.595, 2.885, 10.367], [9.887, 4.882, 11.799], [7.412, 4.85, 12.969], [5.041, 3.801, 17.548], [0.717, 5.806, 11.759], [8.516, 4.049, 12.037], [5.242, 8.067, 8.761], [7.785, 3.783, 10.601], [2.374, 4.433, 14.45], [3.756, 8.474, 9.332], [8.5, 3.417, 5.218], [6.584, 8.789, 8.138], [5.973, 1.421, 10.339], [0.994, 6.341, 13.252], [1.533, 9.385, 7.157], [3.312, 3.668, 7.451], [7.314, 9.8, 9.187], [7.283, 0.647, 13.945], [0.505, 9.265, 9.55], [5.182, 1.82, 7.893], [10.455, 9.558, 13.211], [8.722, 2.666, 12.777], [4.756, 2.075, 11.193], [1.046, 8.33, 8.336], [1.284, 9.515, 12.168], [8.514, 9.576, 23.247], [5.016, 0.511, 24.774], [3.523, 6.406, 19.232], [1.612, 0.073, 18.593], [1.567, 9.329, 21.005], [5.023, 4.89, 19.215], [5.027, 8.782, 21.059], [3.286, 9.091, 18.95], [10.201, 2.839, 20.724], [10.262, 5.444, 22.966], [1.51, 4.325, 23.251], [3.264, 0.188, 22.963], [3.263, 5.435, 22.957], [10.17, 9.589, 18.876], [10.264, 0.193, 22.955], [6.967, 3.838, 19.139], [1.568, 5.256, 19.394], [6.764, 6.911, 24.348], [1.512, 0.51, 24.776], [1.053, 6.522, 15.874], [5.016, 10.295, 18.253], [1.51, 2.952, 24.726], [1.661, 4.57, 17.503], [10.152, 4.235, 19.22], [5.009, 2.954, 24.729], [8.348, 5.36, 19.417], [3.262, 2.91, 22.769], [8.759, 6.901, 20.613], [6.618, 2.513, 20.727], [8.511, 5.764, 24.782], [8.577, 1.563, 20.594], [1.444, 3.972, 21.139], [1.507, 6.728, 20.992], [3.48, 1.125, 18.784], [10.263, 8.167, 22.769], [6.763, 8.165, 22.765], [6.906, 8.098, 20.598], [10.264, 6.914, 24.354], [5.013, 5.762, 24.771], [4.952, 6.101, 16.232], [10.264, 2.917, 22.768], [8.51, 4.083, 21.192], [3.264, 6.909, 24.344], [3.263, 8.161, 22.76], [10.265, 1.66, 24.349], [6.765, 0.192, 22.958], [6.764, 1.658, 24.353], [3.135, 2.326, 20.67], [6.817, 9.237, 18.9], [8.515, 0.51, 24.775], [1.513, 9.575, 23.247], [3.264, 1.658, 24.354], [10.455, 8.071, 20.477], [5.192, 4.128, 21.071], [8.513, 8.206, 24.721], [3.13, 7.999, 20.658], [5.013, 8.203, 24.719], [8.515, 2.952, 24.723], [5.013, 4.32, 23.25], [6.764, 5.44, 22.959], [8.514, 4.327, 23.253], [4.618, 8.996, 16.662], [1.758, 9.313, 16.883], [8.507, 9.383, 21.019], [1.516, 8.204, 24.72], [5.015, 9.574, 23.247], [4.899, 1.537, 21.083], [8.347, 0.185, 19.141], [1.516, 5.763, 24.777], [6.422, 6.392, 19.557], [6.758, 2.913, 22.772], [1.243, 1.489, 20.25], [0.724, 7.14, 18.721], [2.521, 10.05, 14.855], [6.463, 1.205, 19.068], [7.928, 4.118, 16.192], [3.212, 3.822, 19.381], [1.213, 1.523, 17.366], [10.1, 3.371, 16.676], [5.488, 0.846, 16.588], [10.199, 8.066, 16.766], [6.808, 2.533, 17.177], [3.087, 2.91, 16.869], [7.303, 6.263, 16.059], [8.751, 1.475, 17.678], [8.134, 8.362, 15.959], [4.868, 5.386, 13.498], [0.514, 9.064, 14.622], [0.24, 3.095, 14.558], [6.045, 7.469, 14.429], [6.352, 9.556, 15.103], [3.109, 7.509, 17.214]]}, "structure_after_r2SCAN": {"cell_angstrom": [10.5, 10.5, 30.0], "elements": "O O Si O Si Si Si O O O O Si O O O O O O O Si O Si O Si O Si Si O O Si O Si O O O O O Si O O Si O Si Si O O Si O O O O Si Si O O O Si O Si O O O O O O O O Si O Si Si O Hf O O Hf O Hf O O Hf O Hf O O O O O Hf Hf O O Hf O O O O Hf O O Hf O O O O O O O Hf Hf O O O O Hf O Hf O Hf Hf O O Hf Hf Hf O O Hf O O Hf O Hf O O O O Hf O Hf O O O O O Eu O O O O Pr O Eu Eu Pr Eu O O O O O O Eu Eu", "tags": "01110001101101101001010101101101101111000100010111111011000110001001110122111111122221211221121121211211112212212122222112221121222221112211212111111111111111111111", "positions_angstrom": [[1.367, 3.552, 9.249], [2.156, 5.03, 11.125], [6.925, 4.807, 9.733], [5.541, 3.002, 12.091], [2.68, 0.043, 7.454], [1.785, 3.06, 7.753], [7.221, 2.867, 6.138], [4.218, 9.423, 13.576], [6.03, 9.549, 11.601], [1.906, 1.447, 7.686], [8.154, 0.464, 11.496], [4.884, 6.321, 14.358], [5.672, 4.278, 8.841], [3.316, 6.824, 14.378], [8.956, 5.93, 17.317], [3.459, 10.0, 8.8], [3.992, 0.71, 11.718], [0.466, 3.497, 6.828], [2.461, 7.602, 8.78], [1.892, 2.84, 13.622], [6.526, 1.433, 5.737], [1.954, 5.855, 14.329], [8.234, 2.994, 7.49], [6.907, 0.009, 10.604], [9.153, 5.465, 6.76], [5.994, 4.55, 12.311], [8.47, 1.079, 12.987], [6.089, 9.77, 6.971], [9.496, 8.573, 11.993], [4.44, 9.654, 11.999], [8.081, 5.749, 9.078], [0.35, 8.596, 11.016], [1.764, 2.676, 11.981], [5.876, 3.805, 6.351], [2.929, 1.769, 14.286], [0.609, 7.039, 10.702], [6.062, 5.467, 10.967], [2.238, 3.48, 10.649], [10.291, 7.312, 8.073], [7.688, 7.738, 7.548], [4.943, 3.433, 7.661], [9.811, 0.305, 13.488], [8.811, 6.591, 7.881], [9.366, 3.856, 6.608], [3.839, 0.305, 6.306], [3.726, 8.593, 10.956], [5.399, 0.698, 6.703], [3.702, 2.874, 10.262], [9.981, 4.796, 11.616], [7.542, 4.679, 12.916], [5.497, 3.539, 17.066], [0.793, 5.746, 11.628], [8.649, 3.935, 11.911], [5.242, 8.067, 8.761], [7.843, 3.692, 10.51], [2.459, 4.341, 14.058], [3.756, 8.474, 9.332], [8.5, 3.417, 5.218], [6.584, 8.789, 8.138], [5.987, 1.293, 10.233], [0.978, 6.302, 13.127], [1.533, 9.385, 7.157], [3.312, 3.668, 7.451], [7.314, 9.8, 9.187], [7.377, 0.852, 14.152], [0.505, 9.265, 9.55], [5.182, 1.82, 7.893], [10.338, 9.334, 13.188], [8.954, 2.569, 12.635], [4.792, 1.968, 11.084], [1.046, 8.33, 8.336], [1.208, 9.411, 12.183], [8.869, 9.114, 22.831], [5.371, 0.05, 24.358], [3.866, 5.989, 18.912], [1.922, -0.358, 18.218], [1.892, 8.9, 20.648], [5.403, 4.489, 18.805], [5.371, 8.381, 20.643], [3.55, 8.746, 18.651], [10.506, 2.45, 20.327], [10.617, 4.982, 22.55], [1.865, 3.863, 22.835], [3.619, -0.274, 22.547], [3.618, 4.974, 22.54], [10.498, 9.167, 18.535], [10.619, -0.269, 22.539], [7.318, 3.434, 18.732], [1.927, 4.832, 19.032], [7.119, 6.45, 23.932], [1.867, 0.048, 24.36], [1.27, 6.195, 15.716], [5.328, 9.935, 18.044], [1.865, 2.49, 24.309], [2.03, 4.111, 17.183], [10.483, 3.88, 18.854], [5.364, 2.492, 24.313], [8.657, 4.967, 19.004], [3.617, 2.448, 22.353], [9.09, 6.493, 20.203], [6.965, 2.128, 20.306], [8.866, 5.302, 24.366], [8.906, 1.165, 20.262], [1.806, 3.517, 20.724], [1.866, 6.297, 20.66], [3.714, 0.74, 18.473], [10.618, 7.705, 22.352], [7.118, 7.703, 22.349], [7.264, 7.68, 20.206], [10.619, 6.452, 23.938], [5.368, 5.3, 24.354], [5.191, 5.899, 15.898], [10.619, 2.455, 22.352], [8.837, 3.676, 20.788], [3.619, 6.447, 23.928], [3.618, 7.699, 22.344], [10.62, 1.198, 23.933], [7.12, -0.269, 22.542], [7.119, 1.196, 23.937], [3.446, 1.906, 20.246], [7.224, 8.855, 18.577], [8.87, 0.048, 24.359], [1.868, 9.113, 22.831], [3.619, 1.197, 23.937], [10.797, 7.626, 20.145], [5.578, 3.726, 20.676], [8.868, 7.744, 24.305], [3.462, 7.571, 20.291], [5.368, 7.742, 24.302], [8.87, 2.49, 24.307], [5.368, 3.859, 22.834], [7.119, 4.978, 22.543], [8.869, 3.865, 22.837], [5.159, 8.568, 16.604], [2.042, 8.872, 16.594], [8.873, 8.956, 20.659], [1.871, 7.742, 24.304], [5.37, 9.113, 22.831], [5.234, 1.137, 20.591], [8.708, -0.212, 18.832], [1.87, 5.301, 24.361], [6.75, 5.985, 19.213], [7.113, 2.452, 22.356], [1.471, 1.12, 19.736], [1.03, 6.68, 18.433], [2.33, 10.078, 14.728], [6.858, 0.806, 18.646], [8.392, 3.716, 15.812], [3.635, 3.396, 18.987], [1.688, 0.921, 16.708], [10.492, 2.942, 16.463], [5.455, 0.567, 16.372], [10.322, 7.698, 16.536], [7.2, 2.059, 16.595], [3.566, 2.456, 16.567], [7.554, 5.814, 15.524], [9.2, 1.071, 17.382], [8.266, 7.958, 15.484], [4.942, 5.03, 13.397], [0.419, 8.788, 14.555], [0.481, 2.718, 14.329], [6.069, 7.275, 13.909], [6.441, 9.258, 14.843], [3.413, 7.127, 16.902]]}, "notes_on_the_results": {"known_limit": "Where our DFT code holds a lanthanide's 4f shell in the core, it uses pslibrary's PAW files with an added f projector. That projector was set by agreement with VASP, so a repeat in VASP isn't wholly independent. "}, "run_times": ["melt and quench of 2 cells with the learned potential PET-MAD, 64 runs (164 atoms): 2,054 to 5,279 s each on 4 vCPUs (AMD EPYC, Intel Xeon).", "r²SCAN relaxation in VASP, 128 runs (164 atoms): 1,186 to 5,922 s each on 16 vCPUs (AMD EPYC, Intel Xeon).", "HSE06 single point in VASP, 4 runs (164 atoms): 1,214 to 2,394 s each on 16 vCPUs (AMD EPYC)."]}